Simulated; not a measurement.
{"subject": "A step of wet etching: the Ge–O bond of Ge(OH)₃–OSiH₃, attacked in water by acetic acid, with 3 further water molecules", "context": "The cluster is a free molecule that stands for one site of SiGe's oxide, with no lattice to hold it. The etchant is met in etchants and developers with acetic acid. Clusters and etchants are crossed systematically, so this needn't be a workable etch, and one step's rate isn't a film's etch rate.", "cluster_smiles": "[OH][Ge:1]([OH])([OH])[O:2][SiH3]", "etchant_smiles": "[OH:3]C(C)=O", "numbered_atoms": "1 is the centre, 2 leaves it, and 3 or an atom like it attacks. Protons on N, O, S and halogens are free to move, so the names are of the starting forms.", "total_charge": 0, "method": {"search": "A learned potential (OrbMol-v2), with a correction for the solvent that we fitted to DFT, searched at random for the complexes, intermediates and saddles, with protons passing directly or by way of the other molecules. It kept only paths on which the named etchant breaks the named bond, though a water may bind the centre too, and which leave the cluster's other bonds whole. So an attack by another of the molecules, on another bond or on a capping group may be faster. Most of that search ran on a quicker network that we taught to copy the potential, which then refined the lowest. All structures are closed shells, so no path by way of radicals, or of the solid's own electrons and holes, was searched.", "structures_and_vibrations": "B3LYP-D4 in PySCF, in a C-PCM continuum of water with SMD's radii (but at least 2 Å for metals), then converged the lowest candidates, followed each saddle downhill to both its ends by relaxations in short steps, and gave the vibrations, by differences of its forces. Its basis is def2-SVP on H to F, and def2-TZVP on heavier atoms without the main groups' f functions, with diffuse functions on N, chalcogens and halogens. Every structure, vibration and energy here is from DFT or beyond. ", "energies": "Final energies are single points by PySCF, in the def2-TZVPD basis with density fitting, in SMD's continuum of water at 25 °C, with SMD18's radii for Br and I and at least 2 Å for each metal. Elements past Kr have def2's scalar-relativistic core potentials, and there is no other relativity, no spin–orbit coupling and no counterpoise correction. The second continuum is C-PCM, with 1.2 times the van der Waals radii (1.32 Å for H, and at least 2.4 Å for metals) and no surface tensions. The values in a vacuum are on the same structures. There most ions with two or more negative charges don't bind their last electrons, which only the basis holds in. CCSD(T) is a composite estimate of its basis limit in a vacuum, with ωB97M-V's solvation energy added: Hartree–Fock in quadruple zeta, MP2's correlation extrapolated from triple and quadruple zeta (both by PySCF), and Psi4's DLPNO-CCSD(T) less its local MP2 in triple zeta, with its normal cut-offs, but for a tight one on pairs and looser ones on triples. The bases are jun-cc-pV(n+d)Z for H, B to F and Al to Cl, cc-pwCVnZ for the d block, and aug-cc-pwCVnZ less its highest diffuse shell for the heavier p block, with core potentials from Cu on. The d block's outer cores and the heavier p block's d shells are correlated, and other cores are frozen. On 14 small reactions of ours, the local approximation was 0.014 eV (0.6% of their mean size) from canonical CCSD(T) on average, and at most 0.04 eV (3%), and bound every complex a little too weakly.", "charges_and_bond_orders": "Charges, Wiberg's bond orders (both in intrinsic atomic orbitals) and frontier levels are ωB97M-V's in SMD. Atoms are numbered by their lines in that point's own structure, and angles are in degrees.", "free_energies": "A free energy adds to each method's energy the zero-point and thermal terms of a rigid rotor and harmonic oscillator, with Grimme's free-rotor entropy for soft modes, at 1 mol/L. Each state is the lowest arrangement that was found for it, with no symmetry number or entropy of conformers, so values are for one bond. Changes of conformer and of hydrogen bonds, the moves of protons away from an intermediate's centre or within the reactants' and products' complexes, and a metal's uptake of water are all taken to be fast.", "barriers_and_rates": "The barrier is the largest rise in free energy along the path, from the separate reactants, their complex, or any intermediate that is reached before that rise's top. B3LYP-D4, with estimated thermal terms, judges which minima off the path are so reached. But where such a minimum seemed deep enough to raise the barrier, and its way in lay within about 30 kJ/mol of that top, ωB97M-V at 25 °C settles it for all methods. Every method's barrier is along the path that is lowest by ωB97M-V, which needn't be its own lowest. Rates are Eyring's, with no tunnelling or recrossing. The continuum is that of pure water at 25 °C at every temperature, which is a rough stand-in for a hot or concentrated bath, and its own entropy is counted in the energy. Bringing molecules together costs a gas's entropy here, so a barrier from the separate reactants probably grows too fast with temperature, by roughly 15 kJ/mol in 100 K, and these rates give no reliable activation energy."}, "known_errors": "These calculations missed their check against measurements, in every method. On 31 measured rates of molecules in water, ωB97M-V's barriers are 13 kJ/mol (17%) off on average, which is over a hundredfold in rate. It orders 49 of 53 clearly different pairs of molecules' rates rightly, but its differences are about as far off as the measured ones are large. Against 19 etch rates of Si, Ge and their compounds, each taken as one site's barrier, it's 27 kJ/mol (30%) off, and orders only 16 of 21 clear pairs rightly, so it doesn't predict selectivities. Its 22 activation energies are 30 kJ/mol (51%) too low on average. No molecule tested an oxidation, fluoride's attack on Si, or any bond of Si or Ge but Si–O, and nothing tested HfO₂, ZrO₂, a low-k film or any III–V compound but AlN. In our own tests, three new searches in place of the one, with an earlier and less thorough way of following them up, moved 102 barriers by 4 kJ/mol (6%) on average, 13 of them by over 10, and by at most 26. Converging and vibrating the structures again in a triple-zeta basis on every atom moved 21 smaller cases' barriers by 1.2 kJ/mol (1.4%) on average, and by at most 4. The forces leave out the grid's response. Adding it, on a finer grid, moved 34 structures' free energies by 0.3 kJ/mol on average (0.4% of a typical barrier), and by at most 3.", "separate_reactants": {"about": "The zero of every level is the cluster alone at 1 mol/L, and the etchant together with its waters at 1 mol/L, each in the continuum.", "cluster": {"centre": "Ge2", "centre's_charge": 1.8, "centre's_neighbours": [{"atoms": "Ge2–O5", "group": "O(Si), which leaves", "length_ang": 1.762, "bond_order": 0.74, "charge": -0.98, "hydrogen_bonds_accepted": 0}, {"atoms": "Ge2–O1", "group": "OH", "length_ang": 1.772, "bond_order": 0.78, "charge": -0.86, "hydrogen_bonds_accepted": 0, "angle_from_the_leaving_atom": 102}, {"atoms": "Ge2–O3", "group": "OH", "length_ang": 1.771, "bond_order": 0.78, "charge": -0.87, "hydrogen_bonds_accepted": 0, "angle_from_the_leaving_atom": 113}, {"atoms": "Ge2–O4", "group": "OH", "length_ang": 1.771, "bond_order": 0.78, "charge": -0.87, "hydrogen_bonds_accepted": 0, "angle_from_the_leaving_atom": 112}], "highest_filled_eV": -11.138, "lowest_empty_eV": 0.47, "imaginary_modes_counted_as_real_per_cm": ["2i"]}, "etchant_with_its_waters": {"molecules": "C₂H₄O₂ + 3 H₂O", "highest_filled_eV": -10.681}}, "mechanism": "associative: the centre takes a new group, and the bond breaks afterwards", "lowest_path_found": [{"point": "the reactants' complex", "molecules": "GeSiH₆O₄ + C₂H₄O₂ + 3 H₂O", "free_energy_at_25_C_kJ_per_mol": {"ωB97M-V": 20.8, "PBE0-D3(BJ)": 17.2, "r²SCAN-D4": 14.8, "LC-ωPBE-D3(BJ)": 23.2, "ωB97M-V in C-PCM": 24.8}, "energy_without_thermal_terms_by_ωB97M-V_kJ_per_mol": -47.5, "centre": "Ge2", "centre's_charge": 1.78, "centre's_neighbours": [{"atoms": "Ge2–O5", "group": "O(Si), which leaves", "length_ang": 1.767, "bond_order": 0.73, "charge": -0.98, "hydrogen_bonds_accepted": 0}, {"atoms": "Ge2–O1", "group": "OH", "length_ang": 1.766, "bond_order": 0.8, "charge": -0.88, "hydrogen_bonds_accepted": 0, "angle_from_the_leaving_atom": 106}, {"atoms": "Ge2–O3", "group": "OH", "length_ang": 1.775, "bond_order": 0.76, "charge": -0.86, "hydrogen_bonds_accepted": 1, "angle_from_the_leaving_atom": 110}, {"atoms": "Ge2–O4", "group": "OH", "length_ang": 1.769, "bond_order": 0.79, "charge": -0.88, "hydrogen_bonds_accepted": 0, "angle_from_the_leaving_atom": 104}]}, {"point": "saddle 1", "what": "Between the two ends of its descents, Ge2–O10 forms and H28 moves from O10 to O13.", "unstable_mode_per_cm": "471i", "that_mode_mostly_changes": ["O10–H28", "O13–H28"], "free_energy_at_25_C_kJ_per_mol": {"ωB97M-V": 37.3, "PBE0-D3(BJ)": 32.1, "r²SCAN-D4": 23.6, "LC-ωPBE-D3(BJ)": 38.7, "ωB97M-V in C-PCM": 37.9}, "energy_without_thermal_terms_by_ωB97M-V_kJ_per_mol": -20.5, "note": "By ωB97M-V, with the thermal terms, it lies under a neighbouring minimum, and so is no barrier from that side.", "centre": "Ge2", "centre's_charge": 1.76, "centre's_neighbours": [{"atoms": "Ge2–O5", "group": "O(Si), which leaves", "length_ang": 1.778, "bond_order": 0.72, "charge": -0.98, "hydrogen_bonds_accepted": 0}, {"atoms": "Ge2–O1", "group": "OH", "length_ang": 1.79, "bond_order": 0.73, "charge": -0.84, "hydrogen_bonds_accepted": 1, "angle_from_the_leaving_atom": 103}, {"atoms": "Ge2–O3", "group": "OH", "length_ang": 1.758, "bond_order": 0.83, "charge": -0.88, "hydrogen_bonds_accepted": 0, "angle_from_the_leaving_atom": 104}, {"atoms": "Ge2–O4", "group": "OH", "length_ang": 1.787, "bond_order": 0.73, "charge": -0.84, "hydrogen_bonds_accepted": 1, "angle_from_the_leaving_atom": 102}, {"atoms": "Ge2–O10", "group": "O(C)", "length_ang": 2.697, "bond_order": 0.1, "charge": -0.6, "hydrogen_bonds_accepted": 1, "angle_from_the_leaving_atom": 175}], "other_changing_bonds": [{"atoms": "O10–H28", "length_ang": 1.254, "bond_order": 0.38}, {"atoms": "O13–H28", "length_ang": 1.167, "bond_order": 0.46}], "other_imaginary_modes_counted_as_real_per_cm": ["10i"]}, {"point": "intermediate 1", "what": "an adduct", "molecules": "GeSiC₂H₉O₆⁻ + H₃O⁺ + 2 H₂O", "free_energy_at_25_C_kJ_per_mol": {"ωB97M-V": 38.5, "PBE0-D3(BJ)": 33.4, "r²SCAN-D4": 22.8, "LC-ωPBE-D3(BJ)": 40.8, "ωB97M-V in C-PCM": 38.7}, "energy_without_thermal_terms_by_ωB97M-V_kJ_per_mol": -38.1, "centre": "Ge2", "centre's_charge": 1.73, "centre's_neighbours": [{"atoms": "Ge2–O5", "group": "O(Si), which leaves", "length_ang": 1.792, "bond_order": 0.7, "charge": -0.98, "hydrogen_bonds_accepted": 0}, {"atoms": "Ge2–O1", "group": "OH", "length_ang": 1.871, "bond_order": 0.58, "charge": -0.82, "hydrogen_bonds_accepted": 1, "angle_from_the_leaving_atom": 93}, {"atoms": "Ge2–O3", "group": "OH", "length_ang": 1.792, "bond_order": 0.74, "charge": -0.85, "hydrogen_bonds_accepted": 1, "angle_from_the_leaving_atom": 120}, {"atoms": "Ge2–O4", "group": "OH", "length_ang": 1.809, "bond_order": 0.7, "charge": -0.84, "hydrogen_bonds_accepted": 1, "angle_from_the_leaving_atom": 117}, {"atoms": "Ge2–O10", "group": "O(C)", "length_ang": 2.035, "bond_order": 0.4, "charge": -0.64, "hydrogen_bonds_accepted": 0, "angle_from_the_leaving_atom": 87}]}, {"point": "saddle 2", "what": "Between the two ends of its descents, H27 moves from O12 to O5.", "unstable_mode_per_cm": "454i", "that_mode_mostly_changes": ["O5–H27", "O12–H27"], "free_energy_at_25_C_kJ_per_mol": {"ωB97M-V": 53.2, "PBE0-D3(BJ)": 55.3, "r²SCAN-D4": 43.3, "LC-ωPBE-D3(BJ)": 54.5, "ωB97M-V in C-PCM": 73.7}, "energy_without_thermal_terms_by_ωB97M-V_kJ_per_mol": -5.1, "centre": "Ge2", "centre's_charge": 1.72, "centre's_neighbours": [{"atoms": "Ge2–O5", "group": "O(Si), which leaves", "length_ang": 1.978, "bond_order": 0.44, "charge": -0.91, "hydrogen_bonds_accepted": 1}, {"atoms": "Ge2–O1", "group": "OH", "length_ang": 1.796, "bond_order": 0.72, "charge": -0.87, "hydrogen_bonds_accepted": 0, "angle_from_the_leaving_atom": 86}, {"atoms": "Ge2–O3", "group": "OH", "length_ang": 1.794, "bond_order": 0.74, "charge": -0.86, "hydrogen_bonds_accepted": 0, "angle_from_the_leaving_atom": 92}, {"atoms": "Ge2–O4", "group": "OH", "length_ang": 1.796, "bond_order": 0.74, "charge": -0.88, "hydrogen_bonds_accepted": 0, "angle_from_the_leaving_atom": 90}, {"atoms": "Ge2–O10", "group": "O(C)", "length_ang": 1.928, "bond_order": 0.49, "charge": -0.66, "hydrogen_bonds_accepted": 0, "angle_from_the_leaving_atom": 176}], "other_changing_bonds": [{"atoms": "O5–H27", "length_ang": 1.243, "bond_order": 0.38}, {"atoms": "O12–H27", "length_ang": 1.173, "bond_order": 0.45}], "other_imaginary_modes_counted_as_real_per_cm": ["73i"]}, {"point": "intermediate 2", "what": "an adduct", "molecules": "GeSiC₂H₁₀O₆ + 3 H₂O", "free_energy_at_25_C_kJ_per_mol": {"ωB97M-V": 48.1, "PBE0-D3(BJ)": 49.1, "r²SCAN-D4": 41.2, "LC-ωPBE-D3(BJ)": 53.6, "ωB97M-V in C-PCM": 47.0}, "energy_without_thermal_terms_by_ωB97M-V_kJ_per_mol": -22.3, "centre": "Ge2", "centre's_charge": 1.73, "centre's_neighbours": [{"atoms": "Ge2–O5", "group": "OH(Si), which leaves", "length_ang": 2.092, "bond_order": 0.33, "charge": -0.84, "hydrogen_bonds_accepted": 0}, {"atoms": "Ge2–O1", "group": "OH", "length_ang": 1.772, "bond_order": 0.78, "charge": -0.89, "hydrogen_bonds_accepted": 0, "angle_from_the_leaving_atom": 91}, {"atoms": "Ge2–O3", "group": "OH", "length_ang": 1.774, "bond_order": 0.79, "charge": -0.87, "hydrogen_bonds_accepted": 0, "angle_from_the_leaving_atom": 83}, {"atoms": "Ge2–O4", "group": "OH", "length_ang": 1.798, "bond_order": 0.72, "charge": -0.83, "hydrogen_bonds_accepted": 1, "angle_from_the_leaving_atom": 87}, {"atoms": "Ge2–O10", "group": "O(C)", "length_ang": 1.93, "bond_order": 0.5, "charge": -0.64, "hydrogen_bonds_accepted": 0, "angle_from_the_leaving_atom": 175}]}, {"point": "saddle 3", "what": "Between the two ends of its descents, Ge2–O5 breaks.", "unstable_mode_per_cm": "49i", "that_mode_mostly_changes": ["Ge2–O5"], "free_energy_at_25_C_kJ_per_mol": {"ωB97M-V": 49.7, "PBE0-D3(BJ)": 50.2, "r²SCAN-D4": 46.0, "LC-ωPBE-D3(BJ)": 55.6, "ωB97M-V in C-PCM": 45.7}, "energy_without_thermal_terms_by_ωB97M-V_kJ_per_mol": -17.9, "centre": "Ge2", "centre's_charge": 1.77, "centre's_neighbours": [{"atoms": "Ge2–O5", "group": "OH(Si), which leaves", "length_ang": 2.872, "bond_order": 0.06, "charge": -0.9, "hydrogen_bonds_accepted": 1}, {"atoms": "Ge2–O1", "group": "OH", "length_ang": 1.768, "bond_order": 0.8, "charge": -0.86, "hydrogen_bonds_accepted": 0, "angle_from_the_leaving_atom": 68}, {"atoms": "Ge2–O3", "group": "OH", "length_ang": 1.779, "bond_order": 0.75, "charge": -0.83, "hydrogen_bonds_accepted": 1, "angle_from_the_leaving_atom": 77}, {"atoms": "Ge2–O4", "group": "OH", "length_ang": 1.749, "bond_order": 0.84, "charge": -0.87, "hydrogen_bonds_accepted": 0, "angle_from_the_leaving_atom": 85}, {"atoms": "Ge2–O10", "group": "O(C)", "length_ang": 1.839, "bond_order": 0.61, "charge": -0.64, "hydrogen_bonds_accepted": 0, "angle_from_the_leaving_atom": 168}], "other_imaginary_modes_counted_as_real_per_cm": ["7i"]}, {"point": "the products' complex", "molecules": "GeC₂H₆O₅ + SiH₄O + 3 H₂O", "free_energy_at_25_C_kJ_per_mol": {"ωB97M-V": 35.3, "PBE0-D3(BJ)": 31.3, "r²SCAN-D4": 30.6, "LC-ωPBE-D3(BJ)": 37.3, "ωB97M-V in C-PCM": 41.1}, "energy_without_thermal_terms_by_ωB97M-V_kJ_per_mol": -29.4, "centre": "Ge2", "centre's_charge": 1.78, "centre's_neighbours": [{"atoms": "Ge2–O5", "group": "OH(Si), which leaves", "length_ang": 3.693, "bond_order": 0, "charge": -0.9, "hydrogen_bonds_accepted": 1}, {"atoms": "Ge2–O1", "group": "OH", "length_ang": 1.764, "bond_order": 0.81, "charge": -0.86, "hydrogen_bonds_accepted": 0}, {"atoms": "Ge2–O3", "group": "OH", "length_ang": 1.753, "bond_order": 0.83, "charge": -0.88, "hydrogen_bonds_accepted": 0}, {"atoms": "Ge2–O4", "group": "OH", "length_ang": 1.757, "bond_order": 0.82, "charge": -0.88, "hydrogen_bonds_accepted": 0}, {"atoms": "Ge2–O10", "group": "O(C)", "length_ang": 1.848, "bond_order": 0.58, "charge": -0.64, "hydrogen_bonds_accepted": 1}]}], "barrier": {"at_25_C_kJ_per_mol": {"ωB97M-V": 53.2, "PBE0-D3(BJ)": 55.3, "r²SCAN-D4": 46.0, "LC-ωPBE-D3(BJ)": 55.6, "ωB97M-V in C-PCM": 73.7}, "range_over_the_methods_kJ_per_mol": 27.7, "that_range_as_percent_of_ωB97M-V's_barrier": 52, "by_ωB97M-V_it_runs": "from the separate reactants to saddle 2", "its_parts_by_ωB97M-V_kJ_per_mol": {"energy_in_a_vacuum": 59.3, "the_continuum": -64.5, "zero_point_energy": 0.0, "thermal_enthalpy": -1.1, "minus_T_times_entropy": 59.4}, "the_same_rise_by_the_structures'_B3LYP-D4_kJ_per_mol": 53.1}, "rates": [{"celsius": 25, "barrier_by_ωB97M-V_kJ_per_mol": 53.2, "log10_of_the_rate_per_second_with_1_mol_per_L_of_etchant": {"ωB97M-V": 3.5, "PBE0-D3(BJ)": 3.1, "r²SCAN-D4": 4.7, "LC-ωPBE-D3(BJ)": 3.1, "ωB97M-V in C-PCM": -0.1}, "log10_of_the_dilute_rate_constant_from_the_separate_reactants_by_ωB97M-V_L_per_mol_s": 3.5}, {"celsius": 80, "barrier_by_ωB97M-V_kJ_per_mol": 64.5, "log10_of_the_rate_per_second_with_1_mol_per_L_of_etchant": {"ωB97M-V": 3.3, "PBE0-D3(BJ)": 3.0, "r²SCAN-D4": 4.4, "LC-ωPBE-D3(BJ)": 2.9, "ωB97M-V in C-PCM": 0.3}}], "another_path": {"mechanism": "associative: the centre takes a new group, and the bond breaks afterwards", "points": ["the reactants' complex", "saddle 1", "intermediate 1", {"point": "saddle 4", "what": "Between the two ends of its descents, H28 moves from O13 to O1.", "unstable_mode_per_cm": "556i", "that_mode_mostly_changes": ["O1–H28", "O13–H28"], "free_energy_at_25_C_kJ_per_mol": {"ωB97M-V": 30.3, "PBE0-D3(BJ)": 25.2, "r²SCAN-D4": 14.5, "LC-ωPBE-D3(BJ)": 31.8, "ωB97M-V in C-PCM": 28.4}, "energy_without_thermal_terms_by_ωB97M-V_kJ_per_mol": -37.6, "note": "By ωB97M-V, with the thermal terms, it lies under a neighbouring minimum, and so is no barrier from that side.", "centre": "Ge2", "centre's_charge": 1.73, "centre's_neighbours": [{"atoms": "Ge2–O5", "group": "O(Si), which leaves", "length_ang": 1.787, "bond_order": 0.7, "charge": -0.98, "hydrogen_bonds_accepted": 0}, {"atoms": "Ge2–O1", "group": "OH", "length_ang": 1.913, "bond_order": 0.51, "charge": -0.76, "hydrogen_bonds_accepted": 1, "angle_from_the_leaving_atom": 90}, {"atoms": "Ge2–O3", "group": "OH", "length_ang": 1.787, "bond_order": 0.75, "charge": -0.85, "hydrogen_bonds_accepted": 1, "angle_from_the_leaving_atom": 121}, {"atoms": "Ge2–O4", "group": "OH", "length_ang": 1.803, "bond_order": 0.71, "charge": -0.84, "hydrogen_bonds_accepted": 1, "angle_from_the_leaving_atom": 117}, {"atoms": "Ge2–O10", "group": "O(C)", "length_ang": 1.996, "bond_order": 0.43, "charge": -0.64, "hydrogen_bonds_accepted": 0, "angle_from_the_leaving_atom": 88}], "other_changing_bonds": [{"atoms": "O1–H28", "length_ang": 1.217, "bond_order": 0.41}, {"atoms": "O13–H28", "length_ang": 1.2, "bond_order": 0.43}]}, {"point": "intermediate 3", "what": "an adduct", "molecules": "GeSiC₂H₁₀O₆ + 3 H₂O", "free_energy_at_25_C_kJ_per_mol": {"ωB97M-V": 24.2, "PBE0-D3(BJ)": 25.8, "r²SCAN-D4": 16.9, "LC-ωPBE-D3(BJ)": 28.5, "ωB97M-V in C-PCM": 21.8}, "energy_without_thermal_terms_by_ωB97M-V_kJ_per_mol": -46.3, "centre": "Ge2", "centre's_charge": 1.73, "centre's_neighbours": [{"atoms": "Ge2–O5", "group": "O(Si), which leaves", "length_ang": 1.778, "bond_order": 0.71, "charge": -0.98, "hydrogen_bonds_accepted": 0}, {"atoms": "Ge2–O1", "group": "OH", "length_ang": 1.796, "bond_order": 0.73, "charge": -0.84, "hydrogen_bonds_accepted": 2, "angle_from_the_leaving_atom": 119}, {"atoms": "Ge2–O3", "group": "OH", "length_ang": 1.783, "bond_order": 0.77, "charge": -0.86, "hydrogen_bonds_accepted": 0, "angle_from_the_leaving_atom": 119}, {"atoms": "Ge2–O4", "group": "OH₂", "length_ang": 1.986, "bond_order": 0.43, "charge": -0.7, "hydrogen_bonds_accepted": 0, "angle_from_the_leaving_atom": 88}, {"atoms": "Ge2–O10", "group": "O(C)", "length_ang": 1.96, "bond_order": 0.47, "charge": -0.63, "hydrogen_bonds_accepted": 0, "angle_from_the_leaving_atom": 90}]}, {"point": "saddle 5", "what": "Between the two ends of its descents, H15 moves from O3 to O12 and H27 moves from O12 to O5.", "unstable_mode_per_cm": "152i", "that_mode_mostly_changes": ["O5–H27", "O12–H27", "O3–H15"], "free_energy_at_25_C_kJ_per_mol": {"ωB97M-V": 67.5, "PBE0-D3(BJ)": 67.3, "r²SCAN-D4": 55.9, "LC-ωPBE-D3(BJ)": 69.4, "ωB97M-V in C-PCM": 73.5}, "energy_without_thermal_terms_by_ωB97M-V_kJ_per_mol": 5.4, "centre": "Ge2", "centre's_charge": 1.72, "centre's_neighbours": [{"atoms": "Ge2–O5", "group": "O(Si), which leaves", "length_ang": 1.931, "bond_order": 0.49, "charge": -0.93, "hydrogen_bonds_accepted": 1}, {"atoms": "Ge2–O1", "group": "OH", "length_ang": 1.794, "bond_order": 0.74, "charge": -0.88, "hydrogen_bonds_accepted": 0, "angle_from_the_leaving_atom": 89}, {"atoms": "Ge2–O3", "group": "OH", "length_ang": 1.796, "bond_order": 0.72, "charge": -0.85, "hydrogen_bonds_accepted": 1, "angle_from_the_leaving_atom": 89}, {"atoms": "Ge2–O4", "group": "OH", "length_ang": 1.791, "bond_order": 0.73, "charge": -0.85, "hydrogen_bonds_accepted": 1, "angle_from_the_leaving_atom": 89}, {"atoms": "Ge2–O10", "group": "O(C)", "length_ang": 1.992, "bond_order": 0.45, "charge": -0.64, "hydrogen_bonds_accepted": 0, "angle_from_the_leaving_atom": 177}], "other_changing_bonds": [{"atoms": "O3–H15", "length_ang": 1.625, "bond_order": 0.14}, {"atoms": "O5–H27", "length_ang": 1.335, "bond_order": 0.3}, {"atoms": "O12–H27", "length_ang": 1.112, "bond_order": 0.52}]}, "intermediate 2", "saddle 3", "the products' complex"], "barrier_at_25_C_kJ_per_mol": {"ωB97M-V": 67.5, "PBE0-D3(BJ)": 67.3, "r²SCAN-D4": 55.9, "LC-ωPBE-D3(BJ)": 69.4, "ωB97M-V in C-PCM": 73.5}}, "net_reaction": {"about": "That bond's reaction with the neutral reagent, between separate molecules in the continuum with no explicit water, each at 1 mol/L but for water, which is pure. Against eight measured equilibria, ωB97M-V's net reactions are 28 kJ/mol (109%) too favourable for the four in which HF replaces a borate's OH, and 6 (47%) off on average for the rest.", "smiles": "CC(=O)O + [OH][Ge]([OH])([OH])[O][SiH3] >> CC(=O)[O][Ge]([OH])([OH])[OH] + O[SiH3]", "free_energy_at_25_C_kJ_per_mol": {"ωB97M-V": 12.0, "PBE0-D3(BJ)": 13.7, "r²SCAN-D4": 11.3, "LC-ωPBE-D3(BJ)": 15.0, "CCSD(T)": 14.3, "ωB97M-V in C-PCM": 11.6}, "energy_without_thermal_terms_by_ωB97M-V_kJ_per_mol": 10.7}, "other_saddles_or_held_points": {"about": "These are the structures' own B3LYP-D4 energies, with no thermal terms, above the reactants' complex. None is on the paths above.", "list": [{"between": ["the reactants' complex", "intermediate 3"], "is_a_saddle": true, "energy_kJ_per_mol": 40.9, "changing_bonds_ang": ["Ge–O 2.74"]}, {"between": ["the products' complex", "intermediate 1"], "is_a_saddle": true, "energy_kJ_per_mol": 60.3, "changing_bonds_ang": ["Ge–O 2.05", "O–H 1.19", "O–H 1.23"]}]}, "starts_in_the_search": 8964, "series": ["Ge–OSiH₃, with OH or F on the centre, in which what changes is the number of F groups on the centre", "Ge(OH)₃–OSiH₃ with each etchant"], "structures_ang": {"the separate cluster": ["O 1.865 -1.162 -1.121", "Ge 0.266 -0.451 -0.840", "O -0.191 0.815 -1.991", "O -1.086 -1.580 -1.021", "O 0.420 0.152 0.808", "Si -0.483 0.978 1.921", "H 1.944 -1.561 -2.004", "H 0.478 1.516 -2.065", "H -0.996 -2.368 -0.460", "H -0.630 2.396 1.510", "H 0.240 0.899 3.210", "H -1.827 0.366 2.054"], "the reactants' complex": ["O 1.744 -0.409 -0.144", "Ge 0.410 -0.999 -1.138", "O -0.448 0.303 -1.987", "O -0.778 -1.988 -0.277", "O 1.127 -2.102 -2.317", "Si 0.975 -3.692 -2.740", "O -1.233 1.370 1.739", "C -1.070 0.277 2.468", "C -0.288 0.500 3.727", "O -1.511 -0.817 2.121", "O 1.283 2.168 0.676", "O 0.884 2.620 -2.014", "O -2.554 1.118 -0.464", "H 1.606 0.515 0.187", "H 0.089 1.144 -2.070", "H -1.123 -1.548 0.534", "H 1.313 -4.573 -1.595", "H 1.920 -3.936 -3.854", "H -0.410 -3.986 -3.185", "H -1.780 1.201 0.889", "H 0.746 0.767 3.451", "H -0.282 -0.406 4.344", "H -0.708 1.348 4.288", "H 0.429 2.099 1.149", "H 1.891 2.618 1.281", "H 1.733 2.597 -2.481", "H 1.116 2.601 -1.056", "H -3.219 0.413 -0.437", "H -1.860 0.798 -1.095"], "saddle 1": ["O -0.815 -1.362 0.642", "Ge -0.397 -1.162 -1.087", "O -1.700 -0.540 -2.090", "O 1.230 -0.475 -1.361", "O -0.193 -2.835 -1.653", "Si 1.022 -3.752 -2.286", "O -2.278 1.966 -1.327", "C -1.434 2.211 -0.443", "C -1.506 3.462 0.394", "O -0.465 1.386 -0.208", "O 2.833 -0.182 0.912", "O -0.638 -0.019 3.053", "O 0.994 1.557 1.710", "H -0.874 -2.308 0.860", "H 0.432 1.051 2.371", "H 1.167 0.495 -1.392", "H 1.480 -3.199 -3.585", "H 2.178 -3.811 -1.356", "H 0.482 -5.116 -2.492", "H -1.948 0.400 -1.856", "H -2.337 4.103 0.076", "H -1.639 3.180 1.451", "H -0.556 4.012 0.321", "H 2.866 -0.963 1.486", "H 2.343 -0.471 0.109", "H -0.807 -0.507 2.213", "H -1.484 0.392 3.286", "H 0.298 1.556 0.773", "H 1.747 0.931 1.477"], "intermediate 1": ["O -1.095 1.289 -1.676", "Ge 0.005 0.680 -0.289", "O 0.454 -0.756 -1.261", "O -1.359 0.655 0.900", "O 1.022 2.154 -0.324", "Si 2.318 2.643 0.575", "O 2.109 -1.812 0.506", "C 1.945 -0.957 1.396", "C 2.674 -1.038 2.712", "O 1.156 0.063 1.271", "O -1.375 -2.240 -2.584", "O -3.757 -0.437 0.216", "O -2.978 -0.262 -2.237", "H -1.396 2.198 -1.523", "H 1.100 -1.304 -0.738", "H -1.033 0.374 1.771", "H 1.963 2.851 1.999", "H 3.453 1.693 0.483", "H 2.742 3.943 -0.003", "H -0.635 -1.751 -2.133", "H 3.304 -1.935 2.762", "H 3.296 -0.137 2.833", "H 1.943 -1.044 3.536", "H -1.083 -2.373 -3.499", "H -3.818 -1.341 0.562", "H -2.898 -0.079 0.559", "H -3.392 -0.414 -1.315", "H -2.220 0.447 -2.045", "H -2.445 -1.109 -2.454"], "saddle 2": ["O -1.499 -1.383 0.935", "Ge -0.367 -0.854 -0.354", "O -0.286 0.887 -0.780", "O 0.694 -2.057 -1.161", "O 0.971 -0.630 1.086", "Si 0.850 -1.097 2.681", "O -0.655 -0.551 -3.518", "C -1.676 -0.942 -2.950", "C -2.957 -1.237 -3.690", "O -1.761 -1.139 -1.656", "O 2.023 3.035 0.987", "O 2.904 0.675 0.464", "O -0.460 2.599 2.061", "H -2.353 -1.649 0.559", "H 0.387 1.358 -0.267", "H 1.494 -2.202 -0.632", "H 2.174 -0.808 3.285", "H 0.566 -2.545 2.789", "H -0.185 -0.318 3.399", "H 3.061 0.597 -0.493", "H -3.760 -0.591 -3.301", "H -2.835 -1.070 -4.767", "H -3.258 -2.279 -3.504", "H 1.141 2.901 1.421", "H 2.561 3.524 1.629", "H 2.612 1.639 0.647", "H 1.983 0.008 0.749", "H -0.934 1.993 1.469", "H -0.436 2.136 2.914"], "intermediate 2": ["O 0.279 -1.664 0.228", "Ge -0.624 -0.199 -0.197", "O -2.187 -0.408 -1.009", "O 0.190 1.398 -0.048", "O 0.121 -0.279 -2.150", "Si -0.742 -0.269 -3.595", "O -3.521 0.111 1.247", "C -2.538 0.173 2.001", "C -2.677 0.397 3.483", "O -1.305 0.047 1.592", "O 2.938 -0.979 0.453", "O 2.656 -0.469 -2.183", "O 2.315 1.324 1.732", "H 1.251 -1.498 0.300", "H -2.894 -0.248 -0.334", "H 0.609 1.652 -0.886", "H -1.543 -1.503 -3.724", "H 0.282 -0.214 -4.665", "H -1.602 0.931 -3.651", "H 1.508 1.429 1.174", "H -3.732 0.496 3.767", "H -2.219 -0.446 4.022", "H -2.124 1.306 3.766", "H 2.835 -0.165 1.013", "H 3.626 -1.521 0.867", "H 2.884 -0.635 -1.231", "H 1.152 -0.344 -2.195", "H 3.079 0.374 -2.411", "H 1.982 1.203 2.635"], "saddle 3": ["O -0.649 -2.362 0.565", "Ge -0.233 -0.674 0.889", "O -1.073 0.546 -0.097", "O 1.485 -0.412 1.082", "O 0.448 -1.442 -1.794", "Si -0.521 -0.947 -3.043", "O -2.836 0.439 2.075", "C -2.069 -0.014 2.918", "C -2.362 -0.057 4.388", "O -0.877 -0.517 2.605", "O 3.041 -0.874 -1.948", "O 2.606 1.422 -0.533", "O 0.313 2.605 -1.284", "H -0.316 -2.564 -0.332", "H -1.907 0.766 0.370", "H 1.875 0.305 0.509", "H -1.912 -1.268 -2.659", "H -0.171 -1.675 -4.291", "H -0.382 0.508 -3.302", "H 0.168 2.524 -2.239", "H -2.321 -1.101 4.734", "H -1.581 0.499 4.930", "H -3.348 0.373 4.597", "H 3.345 -0.716 -2.855", "H 3.018 0.014 -1.518", "H 3.241 2.046 -0.152", "H 1.432 -1.279 -1.873", "H 1.832 1.960 -0.856", "H -0.245 1.895 -0.886"], "the products' complex": ["O -2.376 -2.861 -1.169", "Ge -1.263 -1.806 -0.296", "O 0.039 -2.887 0.163", "O -2.085 -0.956 1.003", "O -0.656 1.125 1.867", "Si -0.383 2.517 1.013", "O -2.470 0.161 -2.128", "C -1.252 0.234 -2.170", "C -0.472 1.176 -3.035", "O -0.480 -0.562 -1.417", "O 1.263 0.054 3.313", "O 2.116 -1.591 1.314", "O 2.249 0.007 -0.849", "H -3.156 -2.382 -1.494", "H 0.795 -2.440 0.631", "H -1.564 -0.170 1.332", "H -1.410 2.567 -0.051", "H -0.509 3.711 1.886", "H 0.973 2.511 0.408", "H 0.065 0.748 2.457", "H 0.191 0.597 -3.696", "H 0.169 1.808 -2.402", "H -1.150 1.800 -3.629", "H 0.911 -0.475 4.045", "H 1.624 -0.601 2.664", "H 2.920 -2.119 1.429", "H 2.291 -0.980 0.548", "H 1.320 -0.131 -1.125", "H 2.298 0.946 -0.611"], "saddle 4": ["O -1.105 1.246 -1.646", "Ge 0.020 0.622 -0.229", "O 0.442 -0.797 -1.231", "O -1.370 0.615 0.919", "O 0.990 2.119 -0.321", "Si 2.289 2.656 0.548", "O 2.131 -1.831 0.526", "C 1.973 -0.975 1.414", "C 2.721 -1.034 2.719", "O 1.165 0.037 1.297", "O -1.373 -2.274 -2.628", "O -3.822 -0.402 0.227", "O -2.951 -0.184 -2.266", "H -1.412 2.156 -1.507", "H 1.095 -1.348 -0.723", "H -1.073 0.340 1.802", "H 1.945 2.882 1.973", "H 3.438 1.722 0.460", "H 2.677 3.951 -0.063", "H -0.650 -1.793 -2.151", "H 3.371 -1.916 2.762", "H 3.322 -0.118 2.829", "H 2.001 -1.055 3.551", "H -1.046 -2.402 -3.532", "H -3.903 -1.309 0.561", "H -2.951 -0.076 0.565", "H -3.399 -0.354 -1.385", "H -2.053 0.556 -1.973", "H -2.471 -1.034 -2.497"], "intermediate 3": ["O 0.792 1.178 -0.155", "Ge -0.756 0.448 0.389", "O -1.818 1.290 1.549", "O -1.694 1.468 -1.033", "O -1.329 -1.038 -0.402", "Si -0.892 -2.622 -0.226", "O 2.201 0.014 1.759", "C 1.286 -0.668 2.244", "C 1.518 -1.639 3.369", "O 0.051 -0.615 1.826", "O 1.409 0.298 -2.712", "O -1.214 0.471 -3.388", "O -0.197 3.674 -1.108", "H 1.501 0.878 0.474", "H -1.598 1.029 2.458", "H -1.567 1.056 -1.955", "H -1.458 -3.207 1.013", "H -1.452 -3.336 -1.398", "H 0.582 -2.779 -0.216", "H -1.314 2.391 -1.096", "H 2.570 -1.640 3.677", "H 0.875 -1.368 4.221", "H 1.219 -2.647 3.041", "H 1.765 -0.601 -2.635", "H 1.265 0.595 -1.782", "H -0.244 0.309 -3.251", "H -1.609 -0.406 -3.509", "H -0.368 4.372 -0.458", "H 0.475 3.096 -0.695"], "saddle 5": ["O -2.057 1.249 0.157", "Ge -0.651 0.140 0.044", "O 0.411 -0.047 1.481", "O -0.341 -0.813 -1.441", "O -1.755 -1.297 0.712", "Si -2.847 -2.217 -0.133", "O 1.151 1.047 -2.587", "C 1.107 1.876 -1.661", "C 1.829 3.196 -1.749", "O 0.458 1.684 -0.553", "O 2.622 1.499 1.772", "O -0.871 -1.667 2.934", "O 0.973 -3.206 -0.969", "H -1.801 2.137 -0.141", "H -0.166 -0.986 2.675", "H 0.223 -0.261 -2.047", "H -2.181 -3.370 -0.787", "H -3.522 -1.390 -1.159", "H -3.842 -2.725 0.842", "H 1.199 0.554 1.516", "H 2.271 3.337 -2.743", "H 1.133 4.016 -1.521", "H 2.625 3.220 -0.988", "H 3.427 0.965 1.677", "H 2.679 2.152 1.057", "H -1.416 -1.275 3.641", "H -1.420 -1.600 1.969", "H 0.266 -3.859 -0.854", "H 0.496 -2.361 -1.141"]}, "run_times": ["search by a learned potential (OrbMol-v2) plus a model of solvation (29 atoms): 724 s on 32 vCPUs (Intel Xeon).", "convergence of saddles, with the descents to their ends, by B3LYP-D4 in C-PCM water, in PySCF, 8 runs (29 atoms): 406 to 1,351 s each on 16 vCPUs (AMD EPYC, Intel Xeon).", "relaxation of the lowest candidates by B3LYP-D4 in C-PCM water, in PySCF, 6 runs (29 atoms): 48 to 540 s each on 16 vCPUs (AMD EPYC, Intel Xeon).", "vibrations by B3LYP-D4 in C-PCM water, in PySCF, 10 runs (29 atoms): 532 to 1,485 s each on 32 vCPUs (AMD EPYC, Intel Xeon).", "def2-TZVPD single points in PySCF, in four functionals in SMD water, and in ωB97M-V also in C-PCM and a vacuum, 12 runs (29 atoms): 615 to 974 s each on 8 vCPUs (AMD EPYC, Intel Xeon).", "search by a learned potential (OrbMol-v2) plus a model of solvation, 3 runs (12 to 17 atoms): 72 to 685 s each on 16 vCPUs (AMD EPYC, Intel Xeon).", "relaxation of the lowest candidates by B3LYP-D4 in C-PCM water, in PySCF, 5 runs (6 to 17 atoms): 17 to 307 s each on 4 vCPUs (AMD EPYC, Intel Xeon).", "vibrations by B3LYP-D4 in C-PCM water, in PySCF, 3 runs (6 to 12 atoms): 21 to 275 s each on 4 vCPUs (AMD EPYC).", "vibrations by B3LYP-D4 in C-PCM water, in PySCF, 2 runs (14 to 17 atoms): 131 to 140 s each on 16 vCPUs (AMD EPYC, Intel Xeon).", "search by a learned potential (OrbMol-v2) plus a model of solvation, 2 runs (6 to 8 atoms): 18 to 22 s each on 4 vCPUs (AMD EPYC).", "def2-TZVPD single points in PySCF, in four functionals in SMD water, and in ωB97M-V also in C-PCM and a vacuum, 5 runs (6 to 17 atoms): 39 to 230 s each on 4 vCPUs (AMD EPYC)."]}